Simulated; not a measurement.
{"series": "Loss of X from In(NH2)X2 as a radical, in the gas", "what_changes": "the ligand X", "about": "These values are gathered from the members' own records, and the series may have further members that aren't given here. A pair of members is compared in the methods that have both. The methods disagree on it if two put it in opposite orders, each by more than any stated margin, and it's otherwise too close to tell if one is within that margin. Signs are counted likewise. A percentage is null where the mean size is within the margin. Agreement between methods doesn't show that they're right.", "quantities": [{"quantity": "the reaction's enthalpy at 298 K, in kJ/mol", "methods_and_checks": ["Single points, in Gaussian bases, on PBE0-D3(BJ) structures, with shared vibrational and spin–orbit terms. CCSD(T) is in a triple-zeta basis, with MP2's correction to quadruple zeta. A member may never have been made. The check that follows covers only the members that are marked as within it. On 36 measured main-group bond enthalpies (nearly all to H, halogens or alkyls, and none of them to Ga or In), ωB97M-V is off by a mean of 10 kJ/mol (3.1%), and passes the marks that were set beforehand."], "members": [{"member": "InH2(NH2) (X = H)", "ωB97M-V": 306.7, "PBE0-D3(BJ)": 290.5, "r²SCAN-D4": 290.8, "ωB97M(2)": 303.7, "CCSD(T)": 304.0}, {"member": "InMe2(NH2) (X = Me)", "ωB97M-V": 272.8, "PBE0-D3(BJ)": 259.0, "r²SCAN-D4": 240.3, "ωB97M(2)": 272.6, "CCSD(T)": 267.9}, {"member": "InCl2(NH2) (X = Cl)", "ωB97M-V": 380.3, "PBE0-D3(BJ)": 369.7, "r²SCAN-D4": 367.7, "ωB97M(2)": 377.7, "CCSD(T)": 370.9}, {"member": "In(NH2)(NMe2)2 (X = NMe2, dimethylamido)", "ωB97M-V": 236.0, "PBE0-D3(BJ)": 213.6, "r²SCAN-D4": 191.3, "ωB97M(2)": 242.1, "CCSD(T)": 239.7}], "agreement": {"margin": 4.0, "all methods": {"on_each_member's_sign": {"agree": 4, "disagree": 0}, "on_each_pair's_order": {"agree": 6, "disagree": 0}}, "PBE0-D3(BJ) against ωB97M-V": {"on_each_member's_sign": {"agree": 4, "disagree": 0}, "on_each_pair's_order": {"agree": 6, "disagree": 0}, "mean_difference": -15.8, "mean_absolute_difference_as_percent_of_the_mean_size": 5.3, "mean_absolute_difference_in_changes_between_members_as_percent_of_their_mean_size": 8.1}, "r²SCAN-D4 against ωB97M-V": {"on_each_member's_sign": {"agree": 4, "disagree": 0}, "on_each_pair's_order": {"agree": 6, "disagree": 0}, "mean_difference": -26.4, "mean_absolute_difference_as_percent_of_the_mean_size": 8.8, "mean_absolute_difference_in_changes_between_members_as_percent_of_their_mean_size": 24.2}, "ωB97M(2) against ωB97M-V": {"on_each_member's_sign": {"agree": 4, "disagree": 0}, "on_each_pair's_order": {"agree": 6, "disagree": 0}, "mean_difference": 0.075, "mean_absolute_difference_as_percent_of_the_mean_size": 1.0, "mean_absolute_difference_in_changes_between_members_as_percent_of_their_mean_size": 6.4}, "CCSD(T) against ωB97M-V": {"on_each_member's_sign": {"agree": 4, "disagree": 0}, "on_each_pair's_order": {"agree": 6, "disagree": 0}, "mean_difference": -3.33, "mean_absolute_difference_as_percent_of_the_mean_size": 1.7, "mean_absolute_difference_in_changes_between_members_as_percent_of_their_mean_size": 8.9}}}, {"quantity": "the length of the bond that breaks, in Å", "methods_and_checks": ["Relaxed in PBE0-D3(BJ), in the DFT code. On 33 measured gas-phase bond lengths, PBE0-D3(BJ) is off by a mean of 0.009 Å (0.5%), and passes the marks that were set beforehand."], "members": [{"member": "InH2(NH2) (X = H)", "PBE0-D3(BJ)": 1.713}, {"member": "InMe2(NH2) (X = Me)", "PBE0-D3(BJ)": 2.149}, {"member": "InCl2(NH2) (X = Cl)", "PBE0-D3(BJ)": 2.31}, {"member": "In(NH2)(NMe2)2 (X = NMe2, dimethylamido)", "PBE0-D3(BJ)": 2.014}]}]}